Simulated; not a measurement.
{"formula": "NiSn2", "space_group": "Cmce", "property": "optical response and colour of a metal", "method": {"name": "r²SCAN", "program": "dft", "known_error": "In our tests on 21 metals, its reflectance near 633 nm missed the measured one by 4 percentage points in the median, but by 19 to 28 in copper, TiN and AuAl₂, and in an earlier test by 38 in VN."}, "notes": ["The spectrum is that of independent particles, without local fields or spin–orbit coupling. The free electrons' damping isn't calculated, but taken as 0.1 eV. The transitions between bands are smeared by 0.1 eV, and their lifetimes, which would smooth peaks and dips, are left out.", "A reflectance is a flat surface's at normal incidence, and the colour is that of its mirror reflection in daylight. They and ε are means over polarisations. The film is free-standing and has that mean ε, and the sunlight is AM1.5G. The sphere is far smaller than the wavelength, and a value for a range is a mean over photon energy. The dip is the lowest clear local minimum from 390 to 750 nm, and its place is only rough.", "The lowest plasmon is taken as the first energy at which ε₁ rises through zero with an ε₂ under 2, or under 5 if that zero is sharp. The strongest peak of energy loss can lie far higher. Over 8 eV ε₁ often grazes zero, so the plasmon can be many eV wide, and another zero could have counted. Its energy hasn't been tested against measurement.", "The remaining notes are on the crystal's structure and ground state.", "r²SCAN puts grey tin, the reference for Sn, about 0.1 eV per atom too far below white tin, the metal (against the real difference in Mehl et al., arXiv:2010.07168). So a metal's formation energy can be about 0.1 eV too high for each Sn atom, as our fit to measured intermetallics also finds, with a wide scatter. That changes its energy above the hull only where elemental Sn is a competing phase."], "structure": {"cell": {"a": 11.774, "b": 6.306, "c": 6.295}, "sites": [["Ni", "8d", 0.1138, 0, 0], ["Sn", "8e", 0.25, 0.247, 0.25], ["Sn", "8f", 0, 0.1621, 0.6641]], "relaxed_in": "r²SCAN", "starting_structure": "a calculated one from the Alexandria database"}, "values": {"unscreened_plasma_energy_of_free_electrons_eV": 5.03, "least_unscreened_plasma_energy_over_polarisations_eV": 3.94, "polarisation_of_plasmon_and_onset": "along c", "lowest_plasmon_eV": 14.45, "interband_onset_eV": null, "reflectance_percent": {"450 nm": 57, "550 nm": 62, "633 nm": 61, "650 nm": 61}, "permittivity_at_633_nm": {"ε1": 2.0, "ε2": 35}, "dip_in_reflectance": {"wavelength_nm": 430, "reflectance_percent": 56}, "interband_ε2": {"0.5 eV": 62, "0.75 eV": 38, "1 eV": 35, "1.25 eV": 27, "1.5 eV": 27, "2 eV": 34, "3 eV": 23, "5 eV": 7.5}, "colour_CIELAB": {"L*": 83, "a*": -1, "b*": 4, "C*": 5}, "sunlight_absorbed_by_an_opaque_piece_percent": 38, "daylight_through_a_10_nm_film_percent": 14, "width_of_hyperbolic_range_eV": 0.0, "absorption_of_a_small_sphere_in_water_um2_per_um3": {"400 to 700 nm": 10, "700 to 1350 nm": 4.3}, "mean_interband_ε2_from_800_to_2500_nm": 35}, "ground_state": {"method": "r²SCAN", "program": "dft", "energy_above_hull_meV_per_atom": 48, "magnetic_order": "none"}, "notes_on_the_results": {"notes": ["The free electrons' plasma energy is 5.03 eV (3.9 along a, 5.4 along b and 5.6 along c). The plasmon is given for light polarised along c, where the crystal conducts best. That polarisation's ε₁ first rises through zero at 1.46 eV, but with an ε₂ of 27 that is too damped to count as a plasmon. The lowest zero that is sharp, or has little loss, is the plasmon at 14.45 eV.", "Up to 8 eV, the mean ε₂ of the transitions between bands has a local peak of 34 at 1.9 eV. For light polarised along c, the ε₂ of the transitions between bands is already over 1 at 0.3 eV, the lowest energy that is looked at, so no onset is given. A clear window, in which it stays under 1 just above the plasmon, is looked for only where the plasmon lies under 5 eV.", "At 633 nm, by axis, ε is 6.2 + 36i along a, 0.76 + 32i along b and −0.89 + 36i along c. Depending on the polarisation, it reflects 60% along a, 61% along b and 63% along c, a contrast of 2 points by the unrounded values.", "The absorption of a small sphere of it in water has no strong, clear peak between 0.5 and 5 eV, but rises to 56 μm² per μm³ by 5 eV. The sphere's plasmon needs ε₁ near −3.5 and a small ε₂.", "From 0.86 eV to 1.45 eV, ε₁ is negative for one polarisation and positive for another, and that is the widest of several such stretches. But to count as hyperbolic it has to be larger in size than ε₂ in both, and no such range is 0.05 eV wide. Within that stretch it comes nearest at 1.22 eV, where ε is 12 + 28i along a, −13 + 29i along b and −10 + 33i along c.", "The remaining notes are on the crystal's structure and ground state.", "Another structure of this formula, one built by analogy with a form of PtSn₂, in space group Fm-3m, lies 37 meV per atom below the crystal."]}, "run_times": {"this_property": ["r²SCAN single point with independent-particle optics (12 atoms, 256 k-points, 183 bands, k·p interpolation between the k-points): 6.1 min on 4 vCPUs (Intel Xeon)."]}}